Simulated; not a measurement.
{"material": "YSe on c-BN(110)", "family": "contacts to nitride semiconductors", "design": {"semiconductor": "c-BN", "face": "(110)", "contact": "YSe"}, "name": "YSe on c-BN(110)", "semiconductor": "c-BN", "semiconductor_face": "(110)", "contact": "YSe", "contact_structure": "relaxed from COD 1538958", "contact_space_group": "Fm-3m", "spin": "none, so any magnetic order is left out", "terminating_element": null, "segregated_element": null, "method": "Periodic cells of alternating semiconductor and contact, each with two interfaces and its own orientation of the contact, which takes the strain. The learned potential PET-MAD chose each cell's endings and arrangement. Our DFT code then relaxed all but the semiconductor's middle in r²SCAN (PAW, 480 eV). A barrier joins r²SCAN's Fermi level to the bulk's HSE06 band edges through the electrostatic potential in that middle, with spin–orbit coupling in the valence edge. It and the interface energy are means of the cell's two interfaces. The interface energy is against the bulk semiconductor and the strained contact, whose strain energy is the learned potential's, at the chemical potentials given, which are in the middle of any range that is left free, and against the pure element for any added atoms. That with no reservoir has each cell at the potentials that favour it least, of those that the two crystals allow. A relaxation has settled once its forces are under 0.12 eV/Å and the next step promises under 0.03 eV, or once they are under 0.35 eV/Å and two steps have gained under 0.03 eV.", "check_against_measurements": {"summary": "This method failed its comparison with measurements on such contacts. Against published electron barriers of 13 contacts on GaN and AlN, it was 1.16 eV off (root mean square), though studies of n-type and p-type layers differ by more than that among themselves. Within one study, the difference between two contacts was 1.00 eV off, which is worse than the 0.42 eV of predicting none. AlGaN₂, BN, most compounds and interface energies are unchecked. That comparison came before the search was made to favour stoichiometric faces, and a rerun of most of its cases was still worse than predicting none. The calculated gaps of GaN and AlN are 3.15 and 5.61 eV, against a measured 3.43 (Liu et al., MRS Proceedings) and 6.02 (Physical Review B 82, 075208, 2010). So these values are this method's, and aren't known to be a real contact's.", "properties": {}}, "notes": ["with one cell, the barrier is that of the arrangement found, and another search could give a different one", "every interface is clean and at 0 K; the search lets the outer 3 to 4 Å of each crystal mix, which for a reactive metal can take up most or all of the contact, as that may be only 11 Å thick", "the search is short and can miss the lowest arrangement, and the barriers have no image lowering or band bending", "the k-mesh is shifted to leave out the zone's centre, so states at a band's very edge aren't sampled; a negative barrier means that the Fermi level lies in the band, and its size is rough", "VASP supplied the band edges' small steps from the k-mesh to the true extrema, and the spin–orbit shift", "in choosing the cells, any more or less N than a stoichiometric face has was priced at whichever end of the semiconductor's range of chemical potentials favours it least"], "caution": "Some of these results are doubtful; see the notes after them.", "electron_barrier_eV": 2.08, "hole_barrier_eV": 3.7, "hse06_band_gap_eV": 5.78, "interface_energy_J_per_m2": 2.88, "interface_energy_with_no_reservoir_J_per_m2": 3.46, "values_are": "means over the cells", "cells_without_a_result": 0, "barrier_standard_error_eV": 0.27, "barrier_standard_error_is": "from the 0.27 eV by which such a contact's cells usually scatter", "chemical_potentials_against_the_elements_eV": {"B": -1.32, "N": -1.32, "Y": -2.03, "Se": -2.03}, "cells": [{"contact_face": "(111)", "contact_strains_percent": [2.5, -5.9], "area_angstrom2": 55.4, "formula": "B84N84Se16Y14", "electron_barrier_eV": 2.08, "hole_barrier_eV": 3.7, "interface_energy_J_per_m2": 2.88, "k_mesh": [4, 4, 1], "largest_force_eV_per_angstrom": 0.496, "relaxation_settled": false, "thickest_mixed_layer_angstrom": 0.0, "contact_atoms": 30, "contact_atoms_over_3.6_angstrom_from_the_semiconductors": 27, "structure_from_the_learned_potential": {"lattice_angstrom": [[0.0, 7.227, 0.0], [-7.665, 0.0, 0.0], [2.521, -2.279, 33.817]], "species": ["Y", "Y", "Y", "Y", "Se", "Se", "Se", "Se", "Y", "N", "N", "N", "N", "N", "N", "B", "B", "B", "B", "B", "B", "N", "N", "N", "B", "B", "N", "N", "B", "B", "N", "B", "B", "N", "N", "N", "N", "N", "N", "B", "B", "B", "B", "B", "B", "N", "N", "N", "N", "N", "B", "B", "B", "B", "B", "N", "B", "N", "N", "N", "N", "N", "N", "B", "B", "B", "B", "B", "B", "N", "N", "N", "N", "N", "N", "B", "B", "B", "B", "B", "B", "N", "N", "N", "N", "N", "N", "B", "B", "B", "B", "B", "B", "N", "N", "N", "N", "N", "N", "B", "B", "B", "B", "B", "B", "N", "N", "N", "N", "N", "N", "B", "B", "B", "B", "B", "B", "N", "N", "N", "N", "N", "N", "B", "B", "B", "B", "B", "B", "B", "B", "B", "B", "B", "B", "N", "N", "N", "N", "N", "N", "B", "B", "B", "B", "B", "B", "N", "N", "N", "N", "N", "N", "B", "B", "N", "N", "B", "B", "B", "N", "N", "N", "B", "N", "B", "B", "B", "B", "B", "B", "N", "N", "N", "N", "N", "N", "Y", "Se", "Se", "Se", "Se", "Y", "Y", "Y", "Y", "Se", "Se", "Se", "Se", "Y", "Y", "Y", "Y", "Se", "Se", "Se", "Se"], "cartesian_positions_angstrom": [[-4.484, 6.264, -13.555], [-0.586, 6.264, -13.547], [-2.538, 2.623, -13.519], [-6.372, 2.573, -13.47], [-6.362, 0.255, -11.96], [-4.463, 3.907, -11.883], [-0.617, 3.906, -11.875], [-2.536, 0.254, -11.888], [-2.548, 5.177, -10.326], [-1.299, 4.41, -8.361], [-3.803, 4.413, -8.362], [-6.384, 4.426, -8.339], [-1.279, 0.815, -8.304], [-3.833, 0.814, -8.305], [-6.391, 0.828, -8.314], [-5.12, 3.763, -8.087], [-7.646, 3.758, -8.096], [-5.122, 0.173, -8.064], [-7.658, 0.168, -8.065], [-2.556, 0.174, -8.052], [-2.552, 3.72, -8.027], [-5.104, 6.272, -7.064], [-5.111, 2.667, -7.071], [-7.663, 2.672, -7.069], [-6.389, 1.779, -7.063], [-6.386, 5.398, -7.06], [-0.004, 6.272, -7.06], [-2.554, 6.27, -7.051], [-3.839, 1.783, -7.041], [-1.268, 1.784, -7.04], [-2.554, 2.653, -7.039], [-3.831, 5.408, -7.01], [-1.277, 5.406, -7.01], [-6.387, 4.498, -5.762], [-3.843, 4.498, -5.748], [-1.279, 0.893, -5.743], [-6.387, 0.891, -5.749], [-3.831, 0.888, -5.749], [-1.278, 4.495, -5.749], [-5.118, 3.595, -5.725], [-5.11, -0.003, -5.718], [-7.659, 3.599, -5.723], [-7.664, -0.002, -5.714], [-2.553, -0.002, -5.707], [-2.561, 3.606, -5.708], [-5.107, 2.694, -4.476], [-7.666, 6.308, -4.476], [-0.003, 2.693, -4.476], [-5.116, 6.31, -4.479], [-2.554, 6.309, -4.471], [-3.831, 1.796, -4.461], [-6.389, 5.406, -4.468], [-1.28, 1.801, -4.456], [-3.835, 5.416, -4.456], [-6.386, 1.797, -4.464], [-2.557, 2.703, -4.474], [-1.275, 5.411, -4.459], [-1.278, 4.517, -3.194], [-1.278, 0.903, -3.194], [-6.387, 4.517, -3.194], [-6.387, 0.903, -3.194], [-3.832, 4.517, -3.194], [-3.832, 0.903, -3.194], [0.0, 0.0, -3.194], [0.0, 3.613, -3.194], [-5.11, 0.0, -3.194], [-5.11, 3.613, -3.194], [-2.555, 0.0, -3.194], [-2.555, 3.613, -3.194], [0.0, 6.323, -1.916], [0.0, 2.71, -1.916], [-5.11, 6.323, -1.916], [-5.11, 2.71, -1.916], [-2.555, 6.323, -1.916], [-2.555, 2.71, -1.916], [-6.387, 1.807, -1.916], [-6.387, 5.42, -1.916], [-3.832, 1.807, -1.916], [-3.832, 5.42, -1.916], [-1.278, 1.807, -1.916], [-1.278, 5.42, -1.916], [-6.387, 0.903, -0.639], [-6.387, 4.517, -0.639], [-3.832, 0.903, -0.639], [-3.832, 4.517, -0.639], [-1.278, 0.903, -0.639], [-1.278, 4.517, -0.639], [-5.11, 3.613, -0.639], [-5.11, 7.227, -0.639], [-2.555, 3.613, -0.639], [-2.555, 7.227, -0.639], [0.0, 3.613, -0.639], [0.0, 7.227, -0.639], [-5.11, 2.71, 0.639], [-5.11, 6.323, 0.639], [-2.555, 2.71, 0.639], [-2.555, 6.323, 0.639], [-7.665, 2.71, 0.639], [-7.665, 6.323, 0.639], [-3.832, 5.42, 0.639], [-3.832, 1.807, 0.639], [-1.278, 5.42, 0.639], [-1.278, 1.807, 0.639], [-6.387, 5.42, 0.639], [-6.387, 1.807, 0.639], [-3.832, 4.517, 1.916], [-3.832, 0.903, 1.916], [-1.278, 4.517, 1.916], [-1.278, 0.903, 1.916], [-6.387, 4.517, 1.916], [-6.387, 0.903, 1.916], [-2.555, 0.0, 1.916], [-2.555, 3.613, 1.916], [0.0, 0.0, 1.916], [0.0, 3.613, 1.916], [-5.11, 0.0, 1.916], [-5.11, 3.613, 1.916], [-2.555, 6.323, 3.194], [-2.555, 2.71, 3.194], [0.0, 6.323, 3.194], [0.0, 2.71, 3.194], [-5.11, 6.323, 3.194], [-5.11, 2.71, 3.194], [-1.278, 1.807, 3.194], [-1.278, 5.42, 3.194], [-6.387, 1.807, 3.194], [-6.387, 5.42, 3.194], [-3.832, 1.807, 3.194], [-3.832, 5.42, 3.194], [-5.114, -0.004, 4.455], [-2.554, -0.005, 4.455], [-2.555, 3.604, 4.46], [-0.002, 3.607, 4.463], [-5.11, 3.605, 4.46], [-0.001, -0.012, 4.466], [-3.833, 4.506, 4.474], [-3.834, 0.891, 4.472], [-1.278, 0.89, 4.476], [-6.391, 0.891, 4.476], [-6.387, 4.503, 4.478], [-1.283, 4.504, 4.478], [-3.836, 5.416, 5.707], [-3.835, 1.811, 5.704], [-1.275, 1.802, 5.718], [-6.395, 1.801, 5.719], [-1.274, 5.412, 5.724], [-6.394, 5.412, 5.723], [-2.555, 2.697, 5.746], [-2.556, 6.308, 5.745], [-5.116, 6.31, 5.747], [-5.118, 2.697, 5.746], [-0.003, 2.701, 5.749], [-7.667, 6.308, 5.756], [-2.562, -0.01, 7.008], [-5.109, -0.006, 7.009], [-3.835, 4.466, 7.044], [-3.835, 0.863, 7.048], [-5.117, 3.597, 7.041], [-2.551, 3.598, 7.039], [-0.002, -0.016, 7.053], [-1.288, 0.852, 7.061], [-6.384, 0.854, 7.064], [-1.282, 4.484, 7.072], [-0.001, 3.597, 7.064], [-6.386, 4.484, 7.071], [-3.835, 5.538, 8.03], [-3.832, 1.988, 8.05], [-6.396, 1.972, 8.068], [-1.271, 1.972, 8.064], [-1.268, 5.577, 8.093], [-6.401, 5.577, 8.092], [-0.001, 2.629, 8.306], [-2.555, 2.627, 8.302], [-5.11, 2.623, 8.306], [-0.002, 6.245, 8.322], [-5.089, 6.232, 8.362], [-2.583, 6.231, 8.362], [-3.842, 7.131, 10.281], [-3.842, 4.864, 11.82], [-1.91, 1.223, 11.804], [-5.777, 1.222, 11.804], [-0.01, 4.877, 11.9], [-1.895, 6.094, 13.488], [-0.012, 2.549, 13.399], [-5.792, 6.094, 13.487], [-3.844, 2.481, 13.44], [-0.011, 0.178, 15.188], [-5.754, 3.745, 15.179], [-3.844, 0.154, 15.187], [-1.936, 3.746, 15.179], [-3.846, 5.029, 16.88], [-1.928, 1.426, 16.87], [-0.014, 5.041, 16.856], [-5.762, 1.425, 16.871], [-1.93, 6.33, 18.565], [-0.013, 2.695, 18.567], [-5.768, 6.328, 18.566], [-3.848, 2.67, 18.564]]}, "structure_relaxed_in_r2scan": {"lattice_angstrom": [[0.0, 7.227, 0.0], [-7.665, 0.0, 0.0], [2.549, -2.564, 33.801]], "species": ["Y", "Y", "Y", "Y", "Se", "Se", "Se", "Se", "Y", "N", "N", "N", "N", "N", "N", "B", "B", "B", "B", "B", "B", "N", "N", "N", "B", "B", "N", "N", "B", "B", "N", "B", "B", "N", "N", "N", "N", "N", "N", "B", "B", "B", "B", "B", "B", "N", "N", "N", "N", "N", "B", "B", "B", "B", "B", "N", "B", "N", "N", "N", "N", "N", "N", "B", "B", "B", "B", "B", "B", "N", "N", "N", "N", "N", "N", "B", "B", "B", "B", "B", "B", "N", "N", "N", "N", "N", "N", "B", "B", "B", "B", "B", "B", "N", "N", "N", "N", "N", "N", "B", "B", "B", "B", "B", "B", "N", "N", "N", "N", "N", "N", "B", "B", "B", "B", "B", "B", "N", "N", "N", "N", "N", "N", "B", "B", "B", "B", "B", "B", "B", "B", "B", "B", "B", "B", "N", "N", "N", "N", "N", "N", "B", "B", "B", "B", "B", "B", "N", "N", "N", "N", "N", "N", "B", "B", "N", "N", "B", "B", "B", "N", "N", "N", "B", "N", "B", "B", "B", "B", "B", "B", "N", "N", "N", "N", "N", "N", "Y", "Se", "Se", "Se", "Se", "Y", "Y", "Y", "Y", "Se", "Se", "Se", "Se", "Y", "Y", "Y", "Y", "Se", "Se", "Se", "Se"], "cartesian_positions_angstrom": [[-4.501, 6.58, -13.535], [-0.608, 6.579, -13.534], [-2.554, 2.867, -13.476], [-6.387, 2.903, -13.494], [-6.387, 0.587, -11.971], [-4.491, 4.215, -11.918], [-0.617, 4.215, -11.918], [-2.554, 0.522, -11.857], [-2.555, 5.39, -10.256], [-1.301, 4.438, -8.34], [-3.812, 4.438, -8.34], [-6.389, 4.457, -8.321], [-1.258, 0.873, -8.294], [-3.852, 0.878, -8.295], [-6.389, 0.876, -8.276], [-5.124, 3.78, -8.097], [-7.654, 3.783, -8.096], [-5.109, 0.222, -8.093], [-7.666, 0.221, -8.093], [-2.556, 0.113, -8.297], [-2.557, 3.741, -8.027], [-5.108, 6.307, -7.07], [-5.105, 2.707, -7.05], [-7.673, 2.709, -7.051], [-6.39, 1.83, -7.078], [-6.388, 5.437, -7.084], [-0.004, 6.308, -7.071], [-2.557, 6.304, -7.03], [-3.835, 1.792, -7.078], [-1.276, 1.792, -7.08], [-2.556, 2.683, -7.022], [-3.821, 5.447, -7.046], [-1.293, 5.448, -7.047], [-6.388, 4.521, -5.752], [-3.83, 4.513, -5.75], [-1.273, 0.899, -5.747], [-6.388, 0.911, -5.75], [-3.839, 0.898, -5.746], [-1.279, 4.514, -5.751], [-5.112, 3.621, -5.737], [-5.114, 0.004, -5.735], [-7.664, 3.62, -5.735], [-7.664, 0.006, -5.736], [-2.556, 0.001, -5.759], [-2.555, 3.611, -5.712], [-5.113, 2.711, -4.474], [-7.667, 6.32, -4.472], [0.0, 2.71, -4.473], [-5.108, 6.318, -4.47], [-2.555, 6.326, -4.47], [-3.837, 1.798, -4.479], [-6.388, 5.418, -4.478], [-1.276, 1.798, -4.479], [-3.827, 5.42, -4.473], [-6.388, 1.801, -4.476], [-2.557, 2.702, -4.462], [-1.283, 5.42, -4.474], [-1.278, 4.517, -3.194], [-1.278, 0.903, -3.194], [-6.387, 4.517, -3.194], [-6.387, 0.903, -3.194], [-3.832, 4.517, -3.194], [-3.832, 0.903, -3.194], [0.0, 0.0, -3.194], [0.0, 3.613, -3.194], [-5.11, 0.0, -3.194], [-5.11, 3.613, -3.194], [-2.555, 0.0, -3.194], [-2.555, 3.613, -3.194], [0.0, 6.323, -1.916], [0.0, 2.71, -1.916], [-5.11, 6.323, -1.916], [-5.11, 2.71, -1.916], [-2.555, 6.323, -1.916], [-2.555, 2.71, -1.916], [-6.387, 1.807, -1.916], [-6.387, 5.42, -1.916], [-3.832, 1.807, -1.916], [-3.832, 5.42, -1.916], [-1.278, 1.807, -1.916], [-1.278, 5.42, -1.916], [-6.387, 0.903, -0.639], [-6.387, 4.517, -0.639], [-3.832, 0.903, -0.639], [-3.832, 4.517, -0.639], [-1.278, 0.903, -0.639], [-1.278, 4.517, -0.639], [-5.11, 3.613, -0.639], [-5.11, 7.227, -0.639], [-2.555, 3.613, -0.639], [-2.555, 7.227, -0.639], [0.0, 3.613, -0.639], [0.0, 7.227, -0.639], [-5.11, 2.71, 0.639], [-5.11, 6.323, 0.639], [-2.555, 2.71, 0.639], [-2.555, 6.323, 0.639], [-7.665, 2.71, 0.639], [-7.665, 6.323, 0.639], [-3.832, 5.42, 0.639], [-3.832, 1.807, 0.639], [-1.278, 5.42, 0.639], [-1.278, 1.807, 0.639], [-6.387, 5.42, 0.639], [-6.387, 1.807, 0.639], [-3.832, 4.517, 1.916], [-3.832, 0.903, 1.916], [-1.278, 4.517, 1.916], [-1.278, 0.903, 1.916], [-6.387, 4.517, 1.916], [-6.387, 0.903, 1.916], [-2.555, 0.0, 1.916], [-2.555, 3.613, 1.916], [0.0, 0.0, 1.916], [0.0, 3.613, 1.916], [-5.11, 0.0, 1.916], [-5.11, 3.613, 1.916], [-2.555, 6.323, 3.194], [-2.555, 2.71, 3.194], [0.0, 6.323, 3.194], [0.0, 2.71, 3.194], [-5.11, 6.323, 3.194], [-5.11, 2.71, 3.194], [-1.278, 1.807, 3.194], [-1.278, 5.42, 3.194], [-6.387, 1.807, 3.194], [-6.387, 5.42, 3.194], [-3.832, 1.807, 3.194], [-3.832, 5.42, 3.194], [-5.111, 0.003, 4.469], [-2.554, 0.003, 4.469], [-2.554, 3.607, 4.475], [-0.001, 3.611, 4.472], [-5.112, 3.607, 4.476], [-0.0, -0.002, 4.474], [-3.833, 4.513, 4.467], [-3.833, 0.899, 4.464], [-1.275, 0.902, 4.472], [-6.391, 0.901, 4.472], [-6.388, 4.514, 4.471], [-1.278, 4.514, 4.471], [-3.833, 5.42, 5.717], [-3.832, 1.803, 5.747], [-1.279, 1.816, 5.733], [-6.385, 1.816, 5.733], [-1.274, 5.43, 5.728], [-6.393, 5.43, 5.728], [-2.556, 2.708, 5.743], [-2.555, 6.321, 5.743], [-5.111, 6.321, 5.743], [-5.108, 2.708, 5.744], [0.0, 2.715, 5.742], [-7.666, 6.332, 5.748], [-2.57, 0.023, 7.04], [-5.096, 0.023, 7.04], [-3.832, 4.489, 7.026], [-3.833, 0.889, 7.028], [-5.116, 3.605, 7.079], [-2.548, 3.604, 7.078], [-0.001, 0.019, 7.08], [-1.283, 0.885, 7.064], [-6.383, 0.885, 7.064], [-1.279, 4.518, 7.045], [0.0, 3.632, 7.074], [-6.386, 4.518, 7.045], [-3.832, 5.545, 8.036], [-3.833, 1.914, 8.265], [-6.386, 2.026, 8.089], [-1.281, 2.026, 8.089], [-1.266, 5.59, 8.092], [-6.399, 5.591, 8.093], [-0.001, 2.678, 8.275], [-2.54, 2.681, 8.284], [-5.128, 2.681, 8.283], [-0.0, 6.266, 8.307], [-5.088, 6.247, 8.332], [-2.576, 6.247, 8.332], [-3.835, 7.275, 10.252], [-3.837, 4.907, 11.766], [-1.886, 1.246, 11.792], [-5.787, 1.246, 11.79], [-0.005, 4.854, 11.83], [-1.872, 6.078, 13.426], [-0.004, 2.55, 13.409], [-5.802, 6.079, 13.425], [-3.837, 2.534, 13.413], [-0.004, 0.191, 15.142], [-5.74, 3.774, 15.129], [-3.837, 0.174, 15.12], [-1.934, 3.773, 15.129], [-3.837, 5.053, 16.841], [-1.92, 1.461, 16.815], [-0.005, 5.043, 16.792], [-5.754, 1.462, 16.815], [-1.909, 6.347, 18.544], [-0.005, 2.689, 18.571], [-5.766, 6.347, 18.544], [-3.837, 2.684, 18.541]]}}], "notes_on_the_results": {"notes": ["the relaxation of cell 1 stopped before it had settled, so those values aren't a fully relaxed interface's", "the search could add or remove atoms at the chemical potentials given, as if from a reservoir, and the interface energy includes what that gained; had the two crystals been their only source, with pure elements left over, the same cells would give 3.46 J/m², or less if those elements reacted in turn"]}, "run_times": ["structure search with the learned potential PET-MAD (198 atoms): 1,207 s on 16 vCPUs (AMD EPYC).", "r²SCAN relaxation in our DFT code (198 atoms): 665 s on 16 vCPUs (Intel Xeon).", "r²SCAN single point in our DFT code (198 atoms): 1,594 s on 16 vCPUs (Intel Xeon)."]}